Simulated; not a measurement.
{"formula": "CaSc2TiO6", "space_group": "R3", "property": "electronic permittivity and Born charges", "method": {"name": "HSE06 perturbation theory, with the ions held, on the structure from r²SCAN", "program": "dft", "known_error": "In our tests of HSE06 on 19 crystals without moments, the electronic permittivity was typically 2% from the measured one, and at worst 35% too low."}, "notes": ["The indices and the reflectance, at normal incidence, hold well below the gap and above the vibrations, and the polarisability is by Clausius and Mossotti's relation. A single permittivity is a mean over directions, and the single index and the reflectance follow from the mean electronic permittivity. The principal indices are listed lowest first, and the birefringence is their spread.", "Tensors have x along a and y in the plane of a and b, and a Born tensor is that of the atom at its site's listed position, with a row for each direction of the field. An element's sites are numbered in the structure's order.", "The structure's stability wasn't tested in HSE06.", "The remaining notes are on the crystal's structure and ground state.", "In a wide-gap oxide of Ti, V, Nb, Ta, Mo or W, the gap in r²SCAN is typically 0 to 15% below the measured edge of absorption, by our tests."], "structure": {"cell": {"a": 5.356, "c": 14.302}, "sites": [["Ca", "3a", 0, 0, 0], ["Sc", "3a", 0, 0, 0.2195], ["Sc", "3a", 0, 0, 0.7236], ["Ti", "3a", 0, 0, 0.5177], ["O", "9b", 0.0182, 0.3345, 0.1246], ["O", "9b", 0.0786, 0.7088, 0.2828]], "relaxed_in": "r²SCAN", "starting_structure": "a calculated one from the Alexandria database"}, "values": {"electronic_permittivity": 4.14, "refractive_index": 2.03, "principal_refractive_indices": [1.99, 2.056, 2.056], "birefringence": 0.066, "reflectance_below_the_gap": 0.116, "electronic_polarisability_Å3_per_formula_unit": 14.5, "electronic_permittivity_tensor": [[4.23, 0, 0], [0, 4.23, 0], [0, 0, 3.96]], "born_charges_e": [{"site": "Ca", "mean": 2.55, "tensor": [[2.63, 0.16, 0], [-0.16, 2.63, 0], [0, 0, 2.4]]}, {"site": "Sc1", "mean": 3.73, "tensor": [[4.23, -0.17, 0], [0.17, 4.23, 0], [0, 0, 2.73]]}, {"site": "Sc2", "mean": 4.03, "tensor": [[3.74, -0.22, 0], [0.22, 3.74, 0], [0, 0, 4.61]]}, {"site": "Ti", "mean": 4.9, "tensor": [[5.14, 0.2, 0], [-0.2, 5.14, 0], [0, 0, 4.42]]}, {"site": "O1", "mean": -2.56, "tensor": [[-2.48, -0.44, -0.8], [-0.45, -2.97, -0.51], [-0.97, -0.57, -2.24]]}, {"site": "O2", "mean": -2.51, "tensor": [[-2.98, 0.47, 0.01], [0.46, -2.07, 0.37], [0.03, 0.39, -2.48]]}]}, "ground_state": {"method": "r²SCAN", "program": "dft", "energy_above_hull_meV_per_atom": 74, "magnetic_order": "none"}, "run_times": {"this_property": ["HSE06 single point (10 atoms, 25 k-points): 7 s on 16 vCPUs (Intel Xeon).", "HSE06 DFPT permittivity and Born charges with their ground state (10 atoms, 25 k-points, further k-points of its own for the field's response): 29 s on 16 vCPUs (Intel Xeon).", "Together these used 9.6 vCPU-minutes."]}}